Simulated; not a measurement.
{"formula": "NaIn2PuBr6", "space_group": "R3", "property": "relaxed structure and formation energy", "method": {"name": "r²SCAN+U (U = 1 eV on Pu)", "program": "dft", "known_error": "On 18 oxides and halides of Np and Pu in our tests, each left out of the fit of its elements' energies, it missed measured formation enthalpies by 0.04 eV per atom on average, but, partly against estimated enthalpies, it put some halides 0.05 to 0.27 too low."}, "notes": ["A learned potential took the relaxation's first steps, and DFT finished it. No distortion of lower symmetry was looked for, except any that an order of spins or orbitals brings, so the crystal may be unstable against one.", "The values with spin–orbit coupling rest on a further run, with no atom moved and the spins started along c. All the others leave it out.", "The hull is built from a list of measured and predicted phases of these elements, in the same method. Most of those were relaxed by a learned potential and then loosely by DFT, which in a few left the potential's cell as it was.", "The energies of the metals with a U, and of O₂, F₂ and Cl₂, each have a shift that is fitted to measured formation enthalpies.", "The density takes Pu's mass number as 244.", "A label such as In1 counts that element's sites, in the structure's order.", "The formation energy is relative to bcc Na, tetragonal In, Pu's fitted energy and solid Br₂.", "Our list of phases has no other structure of this formula, so none was compared.", "The moments on plutonium are the spins alone, without the orbital moment, which opposes the spin and is usually as large or larger. The real moments on plutonium, and their order, may be quite different, or they may vanish. With five 5f electrons plutonium's real moment is about 1 μB at most, and with six it is zero, so a larger spin here doesn't mean a larger real moment.", "Plutonium has no stable isotope, so this crystal is radioactive.", "The formation energy isn't corrected for spin–orbit coupling.", "In our tests on NpO₂ and PuO₂, the gap in r²SCAN+U was 0.9 to 1.4 eV too narrow (against the measured gaps in McCleskey et al., J. Appl. Phys. 113, 013515, 2013).", "r²SCAN+U can choose the wrong magnetic order, or give one to a crystal that really has none."], "caution": "Some of these results are doubtful; see the notes after them.", "structure": {"cell": {"a": 7.975, "c": 19.555}, "sites": [["Na", "3a", 0, 0, 0], ["In", "3a", 0, 0, 0.2144], ["In", "3a", 0, 0, 0.719], ["Pu", "3a", 0, 0, 0.5046], ["Br", "9b", 0.0084, 0.4182, 0.7621], ["Br", "9b", 0.0241, 0.6066, 0.2634]], "relaxed_in": "r²SCAN+U (U = 1 eV on Pu)", "before_relaxation": {"source": "a calculated one from the Alexandria database", "space_group": "R3", "cell": {"a": 7.964, "c": 20.224}, "sites": [["Na", "3a", 0, 0, 0], ["In", "3a", 0, 0, 0.2094], ["In", "3a", 0, 0, 0.714], ["Pu", "3a", 0, 0, 0.5054], ["Br", "9b", 0.0018, 0.4117, 0.7621], ["Br", "9b", 0.0269, 0.6137, 0.262]]}}, "values": {"formation_energy_eV_per_atom": -1.447, "energy_above_hull_meV_per_atom": 13, "band_gap_eV": 1.9, "gap_is_direct": false, "least_direct_gap_eV": 1.92, "density_g_per_cm3": 4.51, "volume_Å3_per_atom": 35.91, "magnetic_order": "ferromagnetic", "kind_of_order_is_decided_in_this_method": false, "net_moment_μB_per_formula_unit": 5.0, "band_gap_with_spin_orbit_eV": 1.81, "dimensions_of_bonding": 3, "is_polar": true, "nearest_neighbours_Å": {"Pu–Br": 2.87, "Na–Br": 2.92, "In–Br": 3.29}, "neighbours": {"Na": "6 Br (3 at 2.92 and 3 at 3.00 Å) [NaBr₆ octahedron, angles 85 to 100°]", "In1": "6 Br (3 at 3.31 and 3 at 3.38 Å)", "In2": "6 Br (3 at 3.29 and 3 at 3.41 Å)", "Pu": "6 Br (3 at 2.87 and 3 at 2.89 Å) [PuBr₆ octahedron, angles 85 to 96°]", "Br1": "1 Pu at 2.87 Å, 1 Na at 3.00 Å and 2 In at 3.31 and 3.41 Å", "Br2": "1 Pu at 2.89 Å, 1 Na at 2.92 Å and 2 In at 3.29 and 3.38 Å"}, "lowest_mixture_of_other_formulas": [{"formula": "InBr", "space_group": "Cmcm", "share_of_atoms": 0.4, "formation_energy_eV_per_atom": -0.765, "structure_is_from": "the Materials Project"}, {"formula": "PuBr3", "space_group": "C2/m", "share_of_atoms": 0.4, "formation_energy_eV_per_atom": -1.983, "structure_is_from": "the Materials Project"}, {"formula": "NaBr", "space_group": "Fm-3m", "share_of_atoms": 0.2, "formation_energy_eV_per_atom": -1.807, "structure_is_from": "the Materials Project"}], "energy_above_that_mixture_meV_per_atom": 13}, "notes_on_the_results": {"notes": ["Through its 6 Br, Na shares a face with 1 In, edges with 3 In, and corners with 3 In and 6 Pu. Through its 6 Br, In1 shares a face with 1 Na, edges with 3 Pu, and corners with 3 Na and 6 In (In–Br–In 113 to 117°). Through its 6 Br, In2 shares a face with 1 Pu, edges with 3 Na, and corners with 6 In (In–Br–In 113 to 117°) and 3 Pu. Through its 6 Br, Pu shares a face with 1 In, edges with 3 In, and corners with 6 Na and 3 In.", "The magnetic order is undecided, since the lowest states are too close to rank with confidence. The spins lie 8.0 Å or more apart and hardly couple, so they would be paramagnetic at all but the lowest temperatures.", "An order of the f orbitals strains the crystal by up to 0.2% and shifts atoms by up to 0.02 Å, which is averaged out in the structure that is given. Before that averaging, Pu has 6 Br (2 at 2.86, 3 at 2.89 and 1 at 2.91 Å).", "Occupations of the f shells' natural orbitals, out of 1 for each spin, with U = 1 eV on Pu: Pu, majority 1.00 × 3, 0.99 × 2, 0.07 × 2 and minority 0.04 × 2, 0.03, 0.01 × 3, 0.00. These 5f orbitals are found without spin–orbit coupling, which would mix them, so the real states are combinations of them.", "The electrons with a U may settle in several states, and this is the lowest that a search found in this cell. The orbitals with a U have less symmetry than the starting structure, and the atoms were free to follow.", "The band gap is indirect, from the zone-boundary point k = (0, 0, 1.5) to the zone-boundary point k = (0.5, 0, 0.5). Both edges of the gap belong to the majority spin. The least direct gap within one spin lies at the zone-boundary point k = (0, 0, 1.5). Here k is in the reciprocal axes of the conventional cell."]}, "run_times": {"relaxation_and_ground_state": ["The learned potential PET-OMat, first guess at the structure, which DFT may not use (10 atoms): 13 s on 4 vCPUs (Intel Xeon).", "r²SCAN+U single point, 14 runs (10 atoms, spin-polarised): from 49 s (3×3×3 k-mesh, light settings) to 5.9 min (3×3×3 k-mesh) on 4 vCPUs (Intel Xeon), summing to 24 min.", "r²SCAN+U single point, 11 runs (spin-polarised, light settings): from 19 s (20 atoms, 18 k-points) to 61 s (40 atoms, 8 k-points) on 16 vCPUs, summing to 6.0 min.", "r²SCAN+U search for the lowest filling of the orbitals, 3 runs (10 atoms, spin-polarised, light settings): from 49 s to 4.9 min (both of those: 12 k-points) on 4 vCPUs (Intel Xeon), summing to 9.8 min.", "r²SCAN+U relaxation, 6 runs (spin-polarised): from 61 s (10 atoms, 3×3×3 k-mesh, 2 steps) to 33 min (40 atoms, 36 k-points, 2 steps) on 16 vCPUs, summing to 54 min.", "r²SCAN+U single point with band energies, 3 runs (10 atoms, spin-polarised): from 41 s (3×3×3 k-mesh, bands at 18 k-points) to 2.1 min (144 k-points, bands at 67 k-points) on 16 vCPUs, summing to 3.8 min.", "r²SCAN+U+SOC single point with band energies (10 atoms, 3×3×3 k-mesh, bands at 18 k-points): 88 s on 16 vCPUs (AMD EPYC).", "Together these used 20 vCPU-hours."]}}